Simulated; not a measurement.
{"material": "C49-TiSi₂ on c-BN(001)", "family": "contacts to nitride semiconductors", "design": {"semiconductor": "c-BN", "face": "(001)", "contact": "C49-TiSi2"}, "name": "C49-TiSi₂ on c-BN(001)", "semiconductor": "c-BN", "semiconductor_face": "(001)", "contact": "C49-TiSi2", "contact_structure": "C49", "contact_space_group": "Cmcm", "spin": "none, so any magnetic order is left out", "terminating_element": null, "segregated_element": null, "method": "Periodic cells of alternating semiconductor and contact, each with two interfaces and its own orientation of the contact, which takes the strain. The learned potential PET-MAD chose each cell's endings and arrangement. Our DFT code then relaxed all but the semiconductor's middle in r²SCAN (PAW, 480 eV). A barrier joins r²SCAN's Fermi level to the bulk's HSE06 band edges through the electrostatic potential in that middle, with spin–orbit coupling in the valence edge. It and the interface energy are means of the cell's two interfaces. The interface energy is against the bulk semiconductor and the strained contact, whose strain energy is the learned potential's, at the chemical potentials given, which are in the middle of any range that is left free, and against the pure element for any added atoms. That with no reservoir has each cell at the potentials that favour it least, of those that the two crystals allow. A relaxation has settled once its forces are under 0.12 eV/Å and the next step promises under 0.03 eV, or once they are under 0.35 eV/Å and two steps have gained under 0.03 eV.", "check_against_measurements": {"summary": "This method failed its comparison with measurements on such contacts. Against published electron barriers of 13 contacts on GaN and AlN, it was 1.16 eV off (root mean square), though studies of n-type and p-type layers differ by more than that among themselves. Within one study, the difference between two contacts was 1.00 eV off, which is worse than the 0.42 eV of predicting none. AlGaN₂, BN, most compounds and interface energies are unchecked. That comparison came before the search was made to favour stoichiometric faces, and a rerun of most of its cases was still worse than predicting none. The calculated gaps of GaN and AlN are 3.15 and 5.61 eV, against a measured 3.43 (Liu et al., MRS Proceedings) and 6.02 (Physical Review B 82, 075208, 2010). So these values are this method's, and aren't known to be a real contact's.", "properties": {}}, "notes": ["with one cell, the barrier is that of the arrangement found, and another search could give a different one", "every interface is clean and at 0 K; the search lets the outer 3 to 4 Å of each crystal mix, which for a reactive metal can take up most or all of the contact, as that may be only 11 Å thick", "the search is short and can miss the lowest arrangement, and the barriers have no image lowering or band bending", "the k-mesh is shifted to leave out the zone's centre, so states at a band's very edge aren't sampled; a negative barrier means that the Fermi level lies in the band, and its size is rough", "VASP supplied the band edges' small steps from the k-mesh to the true extrema, and the spin–orbit shift", "in choosing the cells, any more or less N than a stoichiometric face has was priced at whichever end of the semiconductor's range of chemical potentials favours it least"], "electron_barrier_eV": 3.48, "hole_barrier_eV": 2.31, "hse06_band_gap_eV": 5.78, "interface_energy_J_per_m2": 2.93, "interface_energy_with_no_reservoir_J_per_m2": 4.38, "values_are": "means over the cells", "cells_without_a_result": 0, "barrier_standard_error_eV": 0.35, "barrier_standard_error_is": "from the difference between a cell's two interfaces", "chemical_potentials_against_the_elements_eV": {"B": -1.32, "N": -1.32, "Ti": -0.83, "Si": -0.41}, "cells": [{"contact_face": "(010)", "contact_strains_percent": [2.5, 1.4], "area_angstrom2": 26.1, "formula": "B36N38Si13Ti9", "electron_barrier_eV": 3.48, "hole_barrier_eV": 2.31, "interface_energy_J_per_m2": 2.93, "rough_electron_barriers_at_the_semiconductors_upper_and_lower_faces_from_the_field_in_its_middle_eV": [3.83, 3.13], "k_mesh": [6, 6, 1], "largest_force_eV_per_angstrom": 0.226, "relaxation_settled": true, "thickest_mixed_layer_angstrom": 0.0, "contact_atoms": 22, "contact_atoms_over_3.6_angstrom_from_the_semiconductors": 10, "structure_from_the_learned_potential": {"lattice_angstrom": [[5.11, 0.0, 0.0], [0.0, 5.11, 0.0], [0.588, -0.837, 29.511]], "species": ["Si", "Si", "Si", "Si", "Ti", "Ti", "Si", "N", "N", "B", "B", "B", "B", "N", "N", "N", "N", "B", "B", "B", "B", "N", "N", "N", "N", "B", "B", "B", "B", "N", "N", "N", "N", "B", "B", "B", "B", "N", "N", "N", "N", "B", "B", "B", "B", "N", "N", "N", "N", "B", "B", "B", "B", "N", "N", "N", "N", "B", "B", "B", "B", "N", "N", "N", "N", "B", "B", "B", "B", "N", "N", "N", "N", "B", "B", "B", "B", "N", "N", "N", "N", "Ti", "Ti", "Ti", "Si", "Si", "Si", "Si", "Ti", "Ti", "Si", "Si", "Si", "Si", "Ti", "Ti"], "cartesian_positions_angstrom": [[3.3, 0.868, -11.507], [3.266, 3.369, -11.495], [0.668, 3.438, -11.292], [0.68, 0.876, -11.304], [2.394, 4.725, -9.516], [3.959, 2.101, -9.285], [1.386, 1.892, -8.855], [3.805, 0.081, -8.181], [1.272, 0.147, -8.031], [5.068, 0.008, -7.291], [2.572, 0.029, -7.194], [2.88, 2.534, -7.164], [4.79, 2.518, -7.127], [5.099, 3.822, -6.359], [2.575, 3.826, -6.334], [2.576, 1.29, -6.28], [5.08, 1.271, -6.284], [1.278, 3.816, -5.442], [1.271, 1.293, -5.412], [3.838, 3.841, -5.399], [3.833, 1.272, -5.363], [1.277, 5.104, -4.531], [1.271, 2.56, -4.516], [3.833, 2.563, -4.498], [3.832, 5.103, -4.497], [2.551, 2.559, -3.606], [2.549, -0.004, -3.608], [5.111, 2.559, -3.602], [5.116, -0.003, -3.607], [2.555, 3.832, -2.71], [2.555, 1.278, -2.71], [5.11, 3.832, -2.71], [5.11, 1.278, -2.71], [3.832, 1.278, -1.807], [3.832, 3.832, -1.807], [1.278, 1.278, -1.807], [1.278, 3.832, -1.807], [3.832, 2.555, -0.903], [3.832, 5.11, -0.903], [1.278, 2.555, -0.903], [1.278, 5.11, -0.903], [0.0, 0.0, 0.0], [0.0, 2.555, 0.0], [2.555, 0.0, 0.0], [2.555, 2.555, 0.0], [0.0, 1.278, 0.903], [0.0, 3.832, 0.903], [2.555, 1.278, 0.903], [2.555, 3.832, 0.903], [1.278, 3.832, 1.807], [1.278, 1.278, 1.807], [3.832, 3.832, 1.807], [3.832, 1.278, 1.807], [1.278, 5.11, 2.71], [1.278, 2.555, 2.71], [3.832, 5.11, 2.71], [3.832, 2.555, 2.71], [2.558, 2.554, 3.606], [2.556, 0.0, 3.611], [-0.001, 2.552, 3.607], [0.0, -0.002, 3.611], [5.108, 1.282, 4.514], [2.558, 3.824, 4.512], [2.557, 1.284, 4.513], [5.107, 3.823, 4.513], [1.278, 3.819, 5.404], [1.278, 1.287, 5.404], [3.833, 1.283, 5.411], [3.834, 3.828, 5.411], [1.278, 5.108, 6.27], [3.833, 0.001, 6.294], [1.277, 2.554, 6.332], [3.832, 2.555, 6.346], [0.026, 5.108, 7.184], [2.532, -0.002, 7.184], [2.581, 2.555, 7.274], [5.085, 2.554, 7.275], [0.012, 1.233, 8.143], [2.548, 3.874, 8.145], [2.548, 1.233, 8.145], [0.009, 3.873, 8.146], [3.833, 5.106, 9.264], [1.281, 2.554, 9.303], [1.278, -0.001, 9.342], [5.089, 1.308, 11.356], [2.583, 3.805, 11.357], [2.584, 1.308, 11.36], [5.09, 3.806, 11.364], [1.288, 0.003, 13.301], [3.837, 2.55, 13.338], [1.288, 2.559, 13.973], [3.833, -0.005, 13.961], [-0.009, 1.279, 15.525], [2.57, 3.833, 15.556], [0.038, 3.836, 16.089], [2.517, 1.274, 16.14]]}, "structure_relaxed_in_r2scan": {"lattice_angstrom": [[5.11, 0.0, 0.0], [0.0, 5.11, 0.0], [0.614, -0.842, 29.546]], "species": ["Si", "Si", "Si", "Si", "Ti", "Ti", "Si", "N", "N", "B", "B", "B", "B", "N", "N", "N", "N", "B", "B", "B", "B", "N", "N", "N", "N", "B", "B", "B", "B", "N", "N", "N", "N", "B", "B", "B", "B", "N", "N", "N", "N", "B", "B", "B", "B", "N", "N", "N", "N", "B", "B", "B", "B", "N", "N", "N", "N", "B", "B", "B", "B", "N", "N", "N", "N", "B", "B", "B", "B", "N", "N", "N", "N", "B", "B", "B", "B", "N", "N", "N", "N", "Ti", "Ti", "Ti", "Si", "Si", "Si", "Si", "Ti", "Ti", "Si", "Si", "Si", "Si", "Ti", "Ti"], "cartesian_positions_angstrom": [[3.267, 0.84, -11.519], [3.257, 3.369, -11.498], [0.649, 3.434, -11.28], [0.644, 0.86, -11.3], [2.384, 4.727, -9.504], [3.971, 2.063, -9.316], [1.37, 1.907, -8.757], [3.796, 0.076, -8.178], [1.264, 0.169, -8.022], [5.058, 0.011, -7.287], [2.573, 0.039, -7.192], [2.831, 2.544, -7.184], [4.872, 2.518, -7.17], [5.102, 3.819, -6.368], [2.575, 3.831, -6.343], [2.584, 1.3, -6.282], [5.083, 1.272, -6.291], [1.278, 3.819, -5.453], [1.278, 1.287, -5.418], [3.838, 3.838, -5.41], [3.836, 1.274, -5.371], [1.28, 5.104, -4.532], [1.273, 2.56, -4.522], [3.834, 2.562, -4.5], [3.836, 5.105, -4.507], [2.554, 2.558, -3.609], [2.554, -0.004, -3.611], [5.109, 2.56, -3.606], [5.115, -0.006, -3.61], [2.555, 3.832, -2.71], [2.555, 1.278, -2.71], [5.11, 3.832, -2.71], [5.11, 1.278, -2.71], [3.832, 1.278, -1.807], [3.832, 3.832, -1.807], [1.278, 1.278, -1.807], [1.278, 3.832, -1.807], [3.832, 2.555, -0.903], [3.832, 5.11, -0.903], [1.278, 2.555, -0.903], [1.278, 5.11, -0.903], [0.0, 0.0, 0.0], [0.0, 2.555, 0.0], [2.555, 0.0, 0.0], [2.555, 2.555, 0.0], [0.0, 1.278, 0.903], [0.0, 3.832, 0.903], [2.555, 1.278, 0.903], [2.555, 3.832, 0.903], [1.278, 3.832, 1.807], [1.278, 1.278, 1.807], [3.832, 3.832, 1.807], [3.832, 1.278, 1.807], [1.278, 5.11, 2.71], [1.278, 2.555, 2.71], [3.832, 5.11, 2.71], [3.832, 2.555, 2.71], [2.557, 2.556, 3.615], [2.554, -0.002, 3.618], [-0.001, 2.557, 3.613], [0.002, -0.001, 3.62], [5.11, 1.285, 4.513], [2.555, 3.827, 4.517], [2.558, 1.281, 4.513], [5.108, 3.826, 4.516], [1.276, 3.82, 5.42], [1.279, 1.287, 5.416], [3.834, 1.282, 5.423], [3.833, 3.826, 5.424], [1.277, 5.111, 6.282], [3.831, 0.001, 6.306], [1.275, 2.552, 6.339], [3.832, 2.553, 6.344], [0.031, 5.109, 7.197], [2.524, 0.001, 7.197], [2.588, 2.557, 7.274], [5.076, 2.558, 7.277], [0.007, 1.241, 8.154], [2.549, 3.871, 8.155], [2.551, 1.242, 8.148], [0.008, 3.87, 8.152], [3.833, 5.11, 9.232], [1.282, 2.556, 9.303], [1.279, 0.001, 9.347], [5.096, 1.302, 11.367], [2.579, 3.812, 11.363], [2.574, 1.298, 11.365], [5.098, 3.816, 11.359], [1.288, 0.004, 13.351], [3.838, 2.564, 13.394], [1.287, 2.56, 13.964], [3.836, 0.003, 13.967], [0.001, 1.28, 15.546], [2.562, 3.841, 15.563], [0.031, 3.838, 16.095], [2.526, 1.279, 16.162]]}}], "notes_on_the_results": {"notes": ["the search could add or remove atoms at the chemical potentials given, as if from a reservoir, and the interface energy includes what that gained; had the two crystals been their only source, with pure elements left over, the same cells would give 4.38 J/m², or less if those elements reacted in turn"]}, "run_times": ["structure search with the learned potential PET-MAD (96 atoms): 627 s on 16 vCPUs (AMD EPYC).", "r²SCAN relaxation in our DFT code (96 atoms): 270 s on 16 vCPUs (Intel Xeon).", "r²SCAN single point in our DFT code (96 atoms): 207 s on 16 vCPUs (AMD EPYC)."]}